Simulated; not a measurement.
{"formula": "BaTeS3", "space_group": "Pnma", "property": "point defect", "of": {"defect": "interstitial Ba"}, "method": {"name": "HSE06 supercell at one k-point, with the atoms held where r²SCAN+rVV10 left them after a search in PBEsol, and corrected for its size", "program": "VASP 6.6.1, with our DFT code for the band gap and the permittivities, and pydefect 0.10.1 for the correction"}, "notes": ["Charges from +2 to 0 were calculated, in a supercell of 60 atoms whose images lie 10.2 Å apart. There, at one mean-value k-point, away from Γ, VASP relaxed seven defect structures with PBEsol, and then, with r²SCAN+rVV10, the best at each charge that the defect held. A relaxation stops, often at its first step in the second functional, once it is predicted to gain under 4 meV more in the first or 8 meV in the second, and that gain is counted. One that runs out of steps may have up to 50 meV left. The size correction (after Kumagai and Oba) uses a static permittivity of 11.0 to 17.4 by axis.", "Only its likeliest places were calculated, so a lower one may have been missed. Only the nearest neighbours are listed, so longer bonds may be left out.", "The remaining notes are on the crystal's structure and ground state.", "The gap in r²SCAN+rVV10 is typically 20 to 30% too narrow, by our tests."], "caution": "Some of these results are doubtful; see the notes after them.", "structure": {"cell": {"a": 7.435, "b": 6.912, "c": 10.981}, "sites": [["Ba", "4c", 0.245, 0.25, 0.0869], ["Te", "4c", 0.4767, 0.25, 0.7552], ["S", "4c", 0.1309, 0.25, 0.5556], ["S", "8d", 0.1232, 0.514, 0.8416]], "relaxed_in": "r²SCAN+rVV10", "starting_structure": "a calculated one from the Materials Project"}, "values": {"host_band_gap_eV": 2.68, "stable_charges": [2, 0], "further_charges_may_be_stable": true, "transition_levels": [{"charges": "+2/0", "above_valence_band_eV": 1.55, "below_conduction_band_eV": 1.13}]}, "ground_state": {"method": "r²SCAN+rVV10", "program": "our DFT code", "energy_above_hull_meV_per_atom": 0, "magnetic_order": "none"}, "notes_on_the_results": {"notes": ["VASP then ran HSE06 on three of the defect's structures and on the perfect cell, with the atoms held. Those are the states that were stable in r²SCAN or might become so, and the hybrid hasn't tested any other charge. The valence-band top is the perfect cell's highest level, moved by r²SCAN's step from its k-point to the true top, and the gap of 2.7 eV is HSE06's by our DFT code. These values leave out spin–orbit coupling, which narrows the ground state's gap by 0.03 eV.", "As the Fermi level rises through the gap, the defect's charge goes from +2 to 0. (+2/0) lies 1.55 eV above the valence-band top and 1.13 eV below the conduction-band bottom. It takes more than one electron at once (negative U), and there the charge +1 lies 0.32 eV higher. No negative state was found to be stable in the gap.", "Counting from the valence-band top, the study from r²SCAN+rVV10's energies, in the same gap, has (+2/0) at 1.49 eV.", "At a charge of +2, it has 7 S at 2.91 to 3.33 Å, 1 Ba at 3.44 Å and 1 Te at 3.52 Å, and one Ba atom has moved 1.1 Å away from it. At a charge of 0, it has 7 S at 2.84 to 3.25 Å and 1 Ba at 3.44 Å, and one S atom has moved 1.5 Å off its site.", "No run was made at a negative charge, since the search stops where PBEsol shows no level of the defect's own for more electrons, so such a state isn't ruled out.", "HSE06 often makes so wide a gap too narrow, by a few tenths of an eV or, in the widest, by over 2 eV, so levels may lie further from one edge or both than is given, and one just inside the true gap may be missed."], "on_the_method": {"known_error": "This sort of defect wasn't checked systematically, but donors' levels deeper than 0.1 eV were 0.3 eV from measured ones on average, and anion vacancies' 0.5 eV."}}, "run_times": {"this_property": ["Our DFT code, r²SCAN single point, 2 runs (20 atoms): 11 s (24 k-points) and 19 s (72 k-points) on 4 vCPUs (AMD EPYC).", "Our DFT code, r²SCAN single point with band energies, 2 runs (20 atoms, 24 k-points): 7 s (bands at 16 k-points) and 10 s (bands at 44 k-points) on 16 vCPUs (AMD EPYC).", "Our DFT code, r²SCAN single point with band energies (20 atoms, 24 k-points, bands at 14 k-points): 16 s on 4 vCPUs (AMD EPYC).", "Our DFT code, HSE06 single point with band energies (20 atoms, 24 k-points, bands at 3 k-points): 2.4 min on 32 vCPUs (AMD EPYC).", "Our DFT code, r²SCAN single point with band energies (20 atoms, 54 k-points, bands at 4 k-points): 27 s on 4 vCPUs (AMD EPYC).", "Our DFT code, r²SCAN DFPT Γ-point phonons, permittivity and Born charges with their ground state (20 atoms, 36 k-points, 75-point k-mesh for the density and further k-points of its own for the field's response): 2.1 min on 16 vCPUs (AMD EPYC).", "Our DFT code, r²SCAN DFPT Γ-point phonons with their ground state (20 atoms, 96 k-points): 2.2 min on 16 vCPUs (AMD EPYC).", "pydefect, finite-size charge corrections, 9 runs: 2 s each on 4 vCPUs, summing to 18 s.", "Its runs, timed or not, include those on the perfect crystal, and the semilocal search for the defect's structures."]}}